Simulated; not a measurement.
{"formula": "Ba2Cu15Zn2", "space_group": "R-3m", "property": "relaxed structure and formation energy", "method": {"name": "r²SCAN", "program": "dft", "known_error": "On alloys and other crystals with few anions or none in our tests, it missed measured formation enthalpies by 0.05 eV per atom and volumes by 1.5% on average. Its competing phases and elements may have used any of our builds. Put on one zero, their energies agreed within 0.13 meV per atom in nine of ten, but about one magnetic run in fifty ended in another state."}, "notes": ["A learned potential took the relaxation's first steps, and DFT finished it. No distortion of lower symmetry was looked for, except any that an order of spins or orbitals brings, so the crystal may be unstable against one.", "The hull is built from a list of measured and predicted phases of these elements, in the same method. Most of those were relaxed by a learned potential and then loosely by DFT, which in a few left the potential's cell as it was.", "In our tests the cohesive energies of 22 transition metals missed by 0.4 eV per atom on average, and a compound carries its elements' errors in proportion.", "The states at the Fermi level are averaged over about 0.1 eV.", "A label such as Cu1 counts that element's sites, in the structure's order.", "The formation energy is relative to bcc Ba, fcc Cu and hcp Zn.", "Our list of phases has no other structure of this formula, so none was compared."], "values": {"formation_energy_eV_per_atom": 0.017, "energy_above_hull_meV_per_atom": 71, "cohesive_energy_eV_per_atom": 3.43, "band_gap_eV": 0.0, "states_at_fermi_level_per_eV_per_atom": 0.34, "unenhanced_sommerfeld_coefficient_mJ_per_K2_per_mol_of_atoms": 0.79, "density_g_per_cm3": 7.94, "volume_Å3_per_atom": 14.96, "magnetic_order": "none", "dimensions_of_bonding": 3, "is_polar": false, "nearest_neighbours_Å": {"Cu–Cu": 2.48, "Zn–Zn": 2.49, "Ba–Cu": 3.18}, "neighbours": {"Ba": "18 Cu at 3.18 to 3.48 Å, 1 Zn at 3.26 Å and 1 Ba at 3.74 Å", "Cu1": "8 Cu (4 at 2.48 and 4 at 2.49 Å), 2 Zn at 2.68 Å and 2 Ba at 3.48 Å [icosahedron]", "Cu2": "8 Cu (4 at 2.49, 2 at 2.56 and 2 at 2.78 Å), 2 Zn at 2.79 Å and 2 Ba at 3.18 Å [distorted icosahedron]", "Cu3": "8 Cu at 2.48 to 2.78 Å, 1 Zn at 2.60 Å and 3 Ba (1 at 3.20, 1 at 3.31 and 1 at 3.32 Å) [distorted icosahedron]", "Zn": "1 Zn at 2.49 Å, 12 Cu (3 at 2.60, 3 at 2.68 and 6 at 2.79 Å) and 1 Ba at 3.26 Å"}, "lowest_mixture_of_other_formulas": [{"formula": "Cu", "share_of_atoms": 0.579}, {"formula": "BaCu2Zn", "space_group": "R-3m", "share_of_atoms": 0.421, "formation_energy_eV_per_atom": -0.129, "structure_is_from": "Alexandria"}], "energy_above_that_mixture_meV_per_atom": 71}, "structure": {"cell": {"a": 8.789, "c": 12.747}, "sites": [["Ba", "6c", 0, 0, 0.3534], ["Cu", "9d", 0.5, 0, 0.5], ["Cu", "18f", 0.2837, 0, 0], ["Cu", "18h", 0.1582, 0.8418, 0.1744], ["Zn", "6c", 0, 0, 0.0978]], "relaxed_in": "r²SCAN", "before_relaxation": {"source": "a guess, made by putting other elements into a known structure and scaling its cell", "space_group": "R-3m", "cell": {"a": 8.851, "c": 12.857}, "sites": [["Ba", "6c", 0, 0, 0.3476], ["Cu", "9d", 0.5, 0, 0.5], ["Cu", "18f", 0.2914, 0, 0], ["Cu", "18h", 0.1629, 0.8371, 0.1763], ["Zn", "6c", 0, 0, 0.0993]]}}, "notes_on_the_results": {"notes": ["No lower state came from starting with parallel spins."]}, "run_times": {"relaxation_and_ground_state": ["The learned potential PET-MAD, first guess at the structure, which DFT may not use (19 atoms): 9 s on 4 vCPUs (Intel Xeon).", "r²SCAN single point, 4 runs (19 atoms): from 15 s (112 k-points, light settings) to 28 s (112 k-points, spin-polarised, light settings) on 4 vCPUs (Intel Xeon), summing to 86 s.", "r²SCAN single point (19 atoms, 400 k-points): 19 s on 16 vCPUs (Intel Xeon).", "r²SCAN relaxation (19 atoms, 175 k-points, 4 steps): 25 s on 16 vCPUs (Intel Xeon).", "r²SCAN single point with band energies (19 atoms, 175 k-points, bands at 98 k-points): 52 s on 16 vCPUs (Intel Xeon).", "Together these used 32 vCPU-minutes."]}}